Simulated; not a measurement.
{"formula": "RbBa2CrBr8", "space_group": "P2/m", "property": "relaxed structure and formation energy", "method": {"name": "r²SCAN+U+rVV10 (U = 1 eV on Cr)", "program": "dft", "known_error": "On oxides and halides with a U in our tests, it missed measured formation enthalpies by 0.03 eV per atom and volumes by 2% on average. Its competing phases and elements may have used any of our builds. Put on one zero, their energies agreed within 0.13 meV per atom in nine of ten, but about one magnetic run in fifty ended in another state."}, "notes": ["A learned potential took the relaxation's first steps, and DFT finished it. No distortion of lower symmetry was looked for, except any that an order of spins or orbitals brings, so the crystal may be unstable against one.", "The hull is built from a list of measured and predicted phases of these elements, in the same method. Most of those were relaxed by a learned potential and then loosely by DFT, which in a few left the potential's cell as it was.", "The energies of the metals with a U, and of O₂, F₂ and Cl₂, each have a shift that is fitted to measured formation enthalpies.", "A label such as Br1 counts that element's sites, in the structure's order.", "The formation energy is relative to bcc Rb, bcc Ba, Cr's fitted energy and solid Br₂.", "Our list of phases has no other structure of this formula, so none was compared.", "Its gap is called direct or indirect in the zone of the magnetic cell, which is twice as large as the crystal's primitive cell and folds its bands.", "In our tests on five chlorides and bromides, the gap in r²SCAN with a U was up to 1.5 eV too narrow.", "r²SCAN+U+rVV10 can choose the wrong magnetic order, or give one to a crystal that really has none."], "values": {"formation_energy_eV_per_atom": -1.896, "energy_above_hull_meV_per_atom": 62, "band_gap_eV": 2.13, "gap_is_direct": true, "least_direct_gap_eV": 2.13, "density_g_per_cm3": 4.16, "volume_Å3_per_atom": 34.99, "magnetic_order": "antiferromagnetic", "kind_of_order_is_decided_in_this_method": true, "net_moment_μB_per_formula_unit": 0.0, "dimensions_of_bonding": 3, "is_polar": false, "nearest_neighbours_Å": {"Cr–Br": 2.51, "Ba–Br": 3.1, "Rb–Br": 3.67}, "neighbours": {"Rb": "10 Br (4 at 3.67, 2 at 3.71 and 4 at 3.90 Å) [2 more Br at 4.56 Å]", "Ba": "8 Br at 3.10 to 3.49 Å", "Cr": "6 Br (4 at 2.51 and 2 at 2.56 Å) [CrBr₆ octahedron]", "Br1": "1 Cr at 2.56 Å, 2 Ba at 3.49 Å and 1 Rb at 3.71 Å", "Br2": "2 Ba at 3.10 and 3.12 Å (100° apart) and 2 Rb at 3.90 Å", "Br3": "1 Cr at 2.51 Å, 2 Ba at 3.33 and 3.38 Å and 1 Rb at 3.67 Å"}, "lowest_mixture_of_other_formulas": [{"formula": "BaBr2", "space_group": "Pnma", "share_of_atoms": 0.5, "formation_energy_eV_per_atom": -2.556, "structure_is_from": "the Materials Project"}, {"formula": "Rb3Cr2Br9", "space_group": "P6_3/mmc", "share_of_atoms": 0.389, "formation_energy_eV_per_atom": -1.465, "structure_is_by_analogy": true}, {"formula": "CrBr3", "space_group": "R-3", "share_of_atoms": 0.111, "formation_energy_eV_per_atom": -0.996, "structure_is_from": "the Materials Project"}], "energy_above_that_mixture_meV_per_atom": 62}, "structure": {"cell": {"a": 7.246, "b": 6.939, "c": 9.085, "beta": 113.18}, "sites": [["Rb", "1a", 0, 0, 0], ["Ba", "2n", 0.4461, 0.5, 0.7232], ["Cr", "1g", 0.5, 0, 0.5], ["Br", "2m", 0.4505, 0, 0.7637], ["Br", "2n", 0.2036, 0.5, 0.9382], ["Br", "4o", 0.2299, 0.2487, 0.3866]], "relaxed_in": "r²SCAN+U+rVV10 (U = 1 eV on Cr)", "before_relaxation": {"source": "a calculated one from the Alexandria database", "space_group": "P-1", "cell": {"a": 7.075, "b": 7.846, "c": 9.242, "alpha": 67.63, "beta": 88.01, "gamma": 84.97}, "sites": [["Rb", "1a", 0, 0, 0], ["Ba", "2i", 0.4844, 0.5362, 0.7315], ["Cr", "1g", 0, 0.5, 0.5], ["Br", "2i", 0.0084, 0.4721, 0.2332], ["Br", "2i", 0.2272, 0.7505, 0.3974], ["Br", "2i", 0.2689, 0.2526, 0.595], ["Br", "2i", 0.4588, 0.7874, 0.9337]]}}, "notes_on_the_results": {"notes": ["The crystal's relaxation began in space group P-1 with 12 atoms in the primitive cell, and ended within 0.03 Å of the higher symmetry of space group P2/m.", "Through its 8 Br, Ba shares faces with 1 Ba and 2 Cr, an edge with 1 Ba, and corners with 2 Ba. Through its 6 Br, Cr shares faces with 4 Ba. That count leaves out Rb.", "Occupations of the d shells' natural orbitals, out of 1 for each spin, with U = 1 eV on Cr: Cr, majority 0.99 × 3, 0.44, 0.42 and minority 0.27, 0.25, 0.08, 0.07 × 2."]}, "run_times": {"relaxation_and_ground_state": ["The learned potential PET-OMat, first guess at the structure, which DFT may not use (12 atoms): 17 s on 4 vCPUs (Intel Xeon).", "r²SCAN+U+rVV10 single point, 19 runs (spin-polarised): from 6 s (12 atoms, 24 k-points, light settings) to 54 s (12 atoms, 80 k-points, light settings) on 16 vCPUs, summing to 5.2 min.", "r²SCAN+U+rVV10 single point (12 atoms, 24 k-points, light settings): 24 s on 4 vCPUs (Intel Xeon).", "r²SCAN+U+rVV10 relaxation, 6 runs (spin-polarised): from 13 s (12 atoms, 24 k-points, 2 steps) to 42 s (24 atoms, 12 k-points, 5 steps) on 16 vCPUs (Intel Xeon), summing to 3.0 min.", "r²SCAN+U+rVV10 single point with band energies, 2 runs (24 atoms, 48 k-points, spin-polarised): 68 s (bands at 68 k-points) and 85 s (bands at 94 k-points) on 16 vCPUs (Intel Xeon).", "Together these used 2.9 vCPU-hours."]}}